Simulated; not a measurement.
{"formula": "Fe5Co3", "space_group": "R-3m", "property": "Bader charges", "method": {"name": "r²SCAN, with Bader's analysis of the density", "program": "our DFT code", "known_error": "In our tests on over 100 crystals, our DFT code's and VASP's mean charges of an element differed by 0.01 e in the median, and by about 0.3 e at most, in perchlorates, where our DFT code's match a calculation with all the electrons."}, "notes": ["Sites are numbered by element in the order of the structure's list, and are given only where an element's atoms differ by 0.05 e or more.", "A Bader charge is not an oxidation state: in a salt it's usually smaller, and in an alloy it also counts how the atoms share the space.", "Our own script averages the atoms' charges, and gives any maximum of the density on a bond between two like atoms of a non-metal or metalloid to those atoms.", "Electrons between the atoms, as in an electride, count as an atom's unless the density has a maximum there.", "The remaining notes are on the crystal's structure and ground state.", "r²SCAN puts the magnetic metals Cr, Fe and Co too low in energy beside many of their compounds, so one that has been made can seem unstable, most of all where that element is among its competing phases.", "r²SCAN can give a metal moments that are too large, or that the real one lacks, and can choose the wrong order."], "structure": {"cell": {"a": 4.008, "c": 19.665}, "sites": [["Fe", "3a", 0, 0, 0], ["Fe", "6c", 0, 0, 0.1252], ["Fe", "6c", 0, 0, 0.3753], ["Co", "3b", 0, 0, 0.5], ["Co", "6c", 0, 0, 0.2495]], "relaxed_in": "r²SCAN", "starting_structure": "a calculated one from the Alexandria database"}, "values": {"mean_charges_e": {"Fe": 0.15, "Co": -0.26}, "charges_of_unlike_sites_e": {"Fe1": -0.04, "Fe2": 0.23, "Fe3": 0.18}, "mean_basin_volumes_Å3": {"Fe": 11.1, "Co": 11.9}}, "ground_state": {"method": "r²SCAN", "program": "our DFT code", "energy_above_hull_meV_per_atom": 2, "magnetic_order": "ferromagnetic"}, "run_times": {"this_property": ["Our DFT code, r²SCAN single point with Bader charges (8 atoms, 864 k-points, spin-polarised): 95 s on 4 vCPUs (AMD EPYC)."]}}